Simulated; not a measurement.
{"formula": "La8IrSe4S3", "space_group": "R-3m", "property": "surface energy and work function", "of": {"face": "(1 0 -1 1)", "terminations": ["2 Se (out of Se2S2), with 4 La at 1.76 Å beneath it as cut", "2 S (out of Se2S2), with 4 La at 1.76 Å beneath it as cut"]}, "method": {"name": "r²SCAN+rVV10 on a slab", "program": "dft", "known_error": "In our r²SCAN tests, work functions were 0.2 eV too low on average and up to 0.7 (37 faces of 16 crystals), and five elements' mean surface energies within 21% of measurement; compounds' are untested."}, "notes": ["The surface stress is rough: in our test on one face of a metal, it went from 0.8 to 1.9 N/m with the mesh and the thickness.", "The cut shares one plane's atoms unevenly between the two sides, and a face that ends in a whole plane can have very different values.", "The cut breaks 9.6 La–S (2.95 to 2.96 Å) and 9.6 La–Se (3.05 to 3.12 Å) bonds per nm², for the two new faces together.", "The slab's two sides differ, so its energy and stress are their means, and any pair of numbers is in the order of the terminations.", "The slab is bare and stoichiometric. A learned potential (PET-OMat) chose its cut and starting positions, from which r²SCAN+rVV10 relaxed it, with its middle held. A reconstruction may have been missed, and no other thickness was tried.", "The values leave out spin–orbit coupling."], "structure": {"cell": {"a": 8.461, "c": 20.969}, "sites": [["La", "6c", 0, 0, 0.2546], ["La", "18h", 0.1632, 0.8368, 0.0776], ["Ir", "3a", 0, 0, 0], ["Se", "3b", 0, 0, 0.5], ["Se", "9d", 0.5, 0, 0.5], ["S", "9e", 0.5, 0, 0]], "relaxed_in": "r²SCAN+rVV10", "starting_structure": "a calculated one from the Alexandria database", "slab": {"atoms": 32, "thickness_A": 13.8, "surface_cell": {"a": 8.46, "b": 8.53, "gamma": 119.7}}}, "values": {"mean_surface_energy_J_per_m2": 1.31, "work_function_eV": [4.04, 3.89], "mean_tensile_surface_stress_averaged_over_directions_N_per_m": -0.3, "outer_atoms_move_out_from_slab_middle_A": [{"Se": {"least": -0.25, "greatest": -0.12}}, {"S": -0.22}]}, "ground_state": {"method": "r²SCAN+rVV10", "program": "dft", "energy_above_hull_meV_per_atom": 0, "magnetic_order": "none"}, "notes_on_the_results": {"notes": ["Another cut of this face gives 1.28 J/m², as the mean of its two sides."]}, "run_times": {"this_property": ["The learned potential PET-OMat, first guess at the structure, which DFT may not use (16 atoms): 12 s on 4 vCPUs (AMD EPYC).", "The learned potential PET-OMat, screening and relaxations of candidate slabs, 3 runs (at most 112 atoms): from 45 s (1 face) to 2.9 min (13 faces) on 16 vCPUs, summing to 4.5 min.", "r²SCAN+rVV10 relaxation in a fixed cell, 5 runs (32 atoms, 25 k-points, cell with vacuum): from 49 s (5 steps) to 3.6 min (6 steps) on 16 vCPUs, summing to 8.1 min.", "r²SCAN+rVV10 single point, 8 runs: from 27 s (16 atoms, 490 k-points) to 79 s (32 atoms, 49 k-points, cell with vacuum) on 16 vCPUs (AMD EPYC), summing to 6.9 min.", "Together these used 5.2 vCPU-hours.", "These runs were for 5 cuts of its faces together."]}}